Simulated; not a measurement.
{"formula": "RbBa2P5O15", "space_group": "Pc", "property": "electric field gradients and quadrupole couplings", "method": {"name": "r²SCAN", "program": "dft", "known_error": "In our tests on 74 crystals, 83 quadrupole couplings of various elements lay typically 10% from the measured ones, and within 25% four times in five, though small ones can be far off."}, "notes": ["The gradients are for atoms at rest. Vzz is the tensor's principal value of largest size. A coupling is the size of eQVzz/h, for the isotope's tabulated quadrupole moment Q (Stone, IAEA, INDC(NDS)-0833, 2021). A site's number counts its element's sites in the structure's order.", "The remaining notes are on the crystal's structure and ground state.", "The gap in r²SCAN is typically 20 to 30% too narrow, by our tests."], "caution": "Some of these results are doubtful; see the notes after them.", "values": {"sites": {"Rb": {"Vzz_1e21_V_per_m2": 3.17, "asymmetry": 0.37, "Vzz_axis": "at 66° to its shortest bond (to O)", "isotope": "87Rb", "quadrupole_coupling_size_MHz": 10.2, "highest_NQR_line_MHz": 5.22}, "Ba1": {"Vzz_1e21_V_per_m2": -4.11, "asymmetry": 0.92, "isotope": "137Ba", "quadrupole_coupling_size_MHz": 23.4, "highest_NQR_line_MHz": 13.3}, "Ba2": {"Vzz_1e21_V_per_m2": 11.0, "asymmetry": 0.59, "isotope": "137Ba", "quadrupole_coupling_size_MHz": 62.6, "highest_NQR_line_MHz": 33.1}, "P1": {"Vzz_1e21_V_per_m2": -7.09, "asymmetry": 0.57}, "P2": {"Vzz_1e21_V_per_m2": -7.33, "asymmetry": 0.63}, "P3": {"Vzz_1e21_V_per_m2": -8.89, "asymmetry": 0.5}, "P4": {"Vzz_1e21_V_per_m2": -8.24, "asymmetry": 0.62}, "P5": {"Vzz_1e21_V_per_m2": -7.78, "asymmetry": 0.64}, "O1": {"Vzz_1e21_V_per_m2": 7.83, "asymmetry": 0.28, "isotope": "17O", "quadrupole_coupling_size_MHz": 4.85, "highest_NQR_line_MHz": 1.43}, "O2": {"Vzz_1e21_V_per_m2": 12.9, "asymmetry": 0.47, "isotope": "17O", "quadrupole_coupling_size_MHz": 7.98, "highest_NQR_line_MHz": 2.3}, "O3": {"Vzz_1e21_V_per_m2": 7.87, "asymmetry": 0.13, "isotope": "17O", "quadrupole_coupling_size_MHz": 4.87, "highest_NQR_line_MHz": 1.46}, "O4": {"Vzz_1e21_V_per_m2": 13.6, "asymmetry": 0.55, "isotope": "17O", "quadrupole_coupling_size_MHz": 8.44, "highest_NQR_line_MHz": 2.41}, "O5": {"Vzz_1e21_V_per_m2": 8.19, "asymmetry": 0.38, "isotope": "17O", "quadrupole_coupling_size_MHz": 5.07, "highest_NQR_line_MHz": 1.48}, "O6": {"Vzz_1e21_V_per_m2": 8.17, "asymmetry": 0.24, "isotope": "17O", "quadrupole_coupling_size_MHz": 5.06, "highest_NQR_line_MHz": 1.5}, "O7": {"Vzz_1e21_V_per_m2": 8.1, "asymmetry": 0.27, "isotope": "17O", "quadrupole_coupling_size_MHz": 5.02, "highest_NQR_line_MHz": 1.48}, "O8": {"Vzz_1e21_V_per_m2": 8.06, "asymmetry": 0.13, "isotope": "17O", "quadrupole_coupling_size_MHz": 4.99, "highest_NQR_line_MHz": 1.49}, "O9": {"Vzz_1e21_V_per_m2": 13.6, "asymmetry": 0.38, "isotope": "17O", "quadrupole_coupling_size_MHz": 8.39, "highest_NQR_line_MHz": 2.45}, "O10": {"Vzz_1e21_V_per_m2": 13.8, "asymmetry": 0.3, "isotope": "17O", "quadrupole_coupling_size_MHz": 8.52, "highest_NQR_line_MHz": 2.51}, "O11": {"Vzz_1e21_V_per_m2": 7.88, "asymmetry": 0.15, "isotope": "17O", "quadrupole_coupling_size_MHz": 4.88, "highest_NQR_line_MHz": 1.46}, "O12": {"Vzz_1e21_V_per_m2": 7.85, "asymmetry": 0.35, "isotope": "17O", "quadrupole_coupling_size_MHz": 4.86, "highest_NQR_line_MHz": 1.42}, "O13": {"Vzz_1e21_V_per_m2": 13.9, "asymmetry": 0.33, "isotope": "17O", "quadrupole_coupling_size_MHz": 8.59, "highest_NQR_line_MHz": 2.53}, "O14": {"Vzz_1e21_V_per_m2": 7.6, "asymmetry": 0.15, "isotope": "17O", "quadrupole_coupling_size_MHz": 4.7, "highest_NQR_line_MHz": 1.4}, "O15": {"Vzz_1e21_V_per_m2": 7.63, "asymmetry": 0.27, "isotope": "17O", "quadrupole_coupling_size_MHz": 4.72, "highest_NQR_line_MHz": 1.4}}}, "structure": {"cell": {"a": 8.716, "b": 7.334, "c": 13.935, "beta": 128.48}, "sites": [["Rb", "2a", 0, 0.1412, 0.0004], ["Ba", "2a", 0.1829, 0.3402, 0.3788], ["Ba", "2a", 0.5922, 0.3707, 0.2904], ["P", "2a", 0.0921, 0.3933, 0.6082], ["P", "2a", 0.3924, 0.158, 0.985], ["P", "2a", 0.4161, 0.152, 0.7836], ["P", "2a", 0.7601, 0.3456, 0.6195], ["P", "2a", 0.8058, 0.0494, 0.1866], ["O", "2a", 0.1987, 0.455, 0.1986], ["O", "2a", 0.2353, 0.2242, 0.646], ["O", "2a", 0.2953, 0.013, 0.4789], ["O", "2a", 0.3289, 0.2117, 0.8533], ["O", "2a", 0.361, 0.3239, 0.0338], ["O", "2a", 0.4242, 0.049, 0.2773], ["O", "2a", 0.5777, 0.3591, 0.4899], ["O", "2a", 0.5896, 0.2674, 0.8291], ["O", "2a", 0.621, 0.1231, 0.0555], ["O", "2a", 0.7587, 0.1634, 0.6816], ["O", "2a", 0.8112, 0.1244, 0.2882], ["O", "2a", 0.8167, 0.4961, 0.7075], ["O", "2a", 0.9364, 0.2987, 0.616], ["O", "2a", 0.979, 0.0825, 0.1922], ["O", "2a", 0.9947, 0.435, 0.4769]], "relaxed_in": "r²SCAN", "starting_structure": "a measured one from the Crystallography Open Database"}, "ground_state": {"method": "r²SCAN", "program": "dft", "energy_above_hull_meV_per_atom": 5, "magnetic_order": "none"}, "notes_on_the_results": {"notes": ["Where the asymmetry is near 1, Vzz's sign and axis say little."]}, "run_times": {"this_property": ["r²SCAN single point with electric field gradients (46 atoms, 75 k-points): 29 s on 16 vCPUs (AMD EPYC)."]}}